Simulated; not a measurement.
{"formula": "Sr2BN2Cl", "space_group": "Pnma", "property": "effective masses", "method": {"name": "r²SCAN without spin–orbit coupling or phonons, as the bare bands' conductivity masses, averaged over each edge's carriers at 300 K", "program": "The DFT code and BoltzTraP2 26.3.1", "known_error": "In our tests against HSE06 with spin–orbit coupling, r²SCAN's mean masses were 8% off for the electrons of 12 semiconductors and 13% off for the holes of nine, which were mostly too light."}, "notes": ["A carrier's mass is the harmonic mean over directions.", "The distance to the next band is the least at one k-point, among the states within 0.1 eV of the edge.", "Spin–orbit coupling splits a degenerate valence top, and can make the holes' density-of-states mass lighter.", "Coordinates of k are in the reciprocal axes of the conventional cell.", "The remaining notes are on the crystal's structure and ground state.", "The gap in r²SCAN is typically 20 to 30% too narrow, by our tests."], "structure": {"cell": {"a": 12.43, "b": 4.177, "c": 9.222}, "sites": [["Sr", "4c", 0.0876, 0.25, 0.1171], ["Sr", "4c", 0.1703, 0.25, 0.5596], ["B", "4c", 0.3338, 0.25, 0.3285], ["N", "4c", 0.2856, 0.25, 0.199], ["N", "4c", 0.3773, 0.25, 0.4624], ["Cl", "4c", 0.4376, 0.25, 0.8549]], "relaxed_in": "r²SCAN", "starting_structure": "a measured one from the Crystallography Open Database"}, "values": {"electron_mass_mₑ": 0.43, "electron_masses_by_direction_mₑ": {"along b": 0.38, "along a": 0.45, "along c": 0.48}, "electron_density_of_states_mass_mₑ": 0.43, "effective_density_of_conduction_states_at_300_K_per_cm3": 7.1e+18, "conduction_bottom_at": "Γ", "distance_to_the_next_conduction_band_eV": 0.59, "hole_mass_mₑ": 2.8, "hole_masses_by_direction_mₑ": {"along a": 1.3, "along b": 6.5, "along c": 8.8}, "hole_density_of_states_mass_mₑ": 5.0, "effective_density_of_valence_states_at_300_K_per_cm3": 2.8e+20, "valence_top_at": "zone-boundary point k = (0, 0.5, 0.5)", "distance_to_the_next_valence_band_eV": 0.0}, "ground_state": {"method": "r²SCAN", "program": "dft", "energy_above_hull_meV_per_atom": 0, "magnetic_order": "none"}, "notes_on_the_results": {"notes": ["Two bands meet at the valence top."]}, "run_times": {"this_property": ["r²SCAN single point with band energies, 6 runs (24 atoms, 20 k-points): from 11 s (bands at 30 k-points) to 34 s (bands at 320 k-points) on 16 vCPUs, summing to 2.3 min.", "BoltzTraP2, band interpolation and Boltzmann transport (24 atoms, 10 bands, 471 irreducible k-points): 14 s on 4 vCPUs (AMD EPYC).", "Together these used 37 vCPU-minutes."]}}